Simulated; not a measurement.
{"formula": "Ca3CuAl4", "space_group": "Pmmn", "property": "plasma frequency and Fermi velocity", "method": {"name": "r²SCAN", "program": "The DFT code and BoltzTraP2 26.3.1", "known_error": "In our tests on 28 metals, its plasma frequencies missed the measured ones by 13% in the median and were mostly too high, most of all in the magnets Fe and FeSn, at 1.7 and 2.6 times the measured."}, "notes": ["BoltzTraP2 interpolated the bands from 252 irreducible k-points. The sums over the Fermi surface are at 300 K, without spin–orbit coupling. The plasma frequency is Drude's, unscreened. All electrons are taken to have one mean free path λ, which isn't calculated. Correlations that make electrons heavier are left out."], "structure": {"origin_choice": 2, "cell": {"a": 5.597, "b": 11.511, "c": 6.018}, "sites": [["Ca", "2a", 0.25, 0.25, 0.0304], ["Ca", "4e", 0.25, 0.5112, 0.6895], ["Cu", "2b", 0.25, 0.75, 0.8256], ["Al", "4e", 0.25, 0.63, 0.1766], ["Al", "4f", 0.0029, 0.25, 0.5218]], "relaxed_in": "r²SCAN", "starting_structure": "a calculated one from the Alexandria database"}, "values": {"plasma_frequency_eV": 3.04, "rms_fermi_velocity_1e5_m_per_s": 4.13, "resistivity_times_mean_free_path_1e-16_ohm_m2": 27.6, "lowest_plasma_frequency_eV": 0.95, "highest_plasma_frequency_eV": 4.02, "resistivity_times_mean_free_path_along_best_axis_1e-16_ohm_m2": 19.3, "resistivity_times_mean_free_path_along_worst_axis_1e-16_ohm_m2": 136}, "ground_state": {"method": "r²SCAN", "program": "dft", "energy_above_hull_meV_per_atom": 50, "magnetic_order": "none"}, "notes_on_the_results": {"notes": ["The plasma frequency is 4.02 eV along a, 3.27 along c and 0.95 along b, with a root mean square of 3.04. On their own k-mesh, these sums have 0.50 states per eV and atom at the Fermi level.", "The resistivity times λ is 19.3 × 10⁻¹⁶ Ω m² along a, 20.1 along c and 136 along b, with a harmonic mean of 27.6."]}, "run_times": {"this_property": ["r²SCAN single point with band energies, 5 runs (16 atoms, 144 k-points): from 10 s (bands at 42 k-points) to 25 s (bands at 320 k-points) on 16 vCPUs, summing to 90 s.", "BoltzTraP2, band interpolation and Boltzmann transport, 3 runs (16 atoms, 7 bands): from 3 s (42 irreducible k-points) to 4 s (252 irreducible k-points) on 4 vCPUs (AMD EPYC), summing to 11 s.", "Together these used 25 vCPU-minutes."]}}